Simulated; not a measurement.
{"formula": "ZnGa2O4", "space_group": "Fd-3m", "property": "the optical frequencies, with the atoms that move in each", "method": {"name": "lattice dynamics at Γ, starting from the crystal as relaxed in optB88-vdW", "program": "VASP 6.6.1", "run_in": "optB88-vdW", "as_run": ["VASP calculated the vibrations at Γ from displacements in optB88-vdW, for the relaxed crystal."], "in_general": "The harmonic frequencies at the zone centre of the primitive cell are calculated in the ground state's own method and magnetic order, for a metal or an insulator. They leave out the longitudinal shift, anharmonicity and the rest of the zone, so they can't show that a crystal is stable. Against 15 or more crystals' measurements, r²SCAN's and HSE06's highest frequency was typically 2 or 3% off, more if soft. Our DFT code gives the force constants, or VASP the forces on displaced atoms, from which our own scripts take them. The scripts impose the crystal's symmetry and the acoustic sum rule, and find the modes."}, "notes": ["VASP calculated the vibrations at Γ from displacements in optB88-vdW, for the relaxed crystal."], "structure": {"origin_choice": 2, "cell": {"a": 8.421}, "sites": [["Zn", "8a", 0.125, 0.125, 0.125], ["Ga", "16d", 0.5, 0.5, 0.5], ["O", "32e", 0.2614, 0.2614, 0.2614]], "relaxed_in": "optB88-vdW", "starting_structure": "a calculated one from the Materials Project"}, "values": {"lowest_optical_vibration_at_Γ_in_cm⁻¹": 124, "highest_vibration_at_Γ_without_the_longitudinal_shift_in_cm⁻¹": 671}, "notes_on_the_results": {"notes": ["Optical vibrations at Γ in cm⁻¹, each with the element that has the largest share of its kinetic energy: 124 (×3, 94% Ga), 166 (×3, 54% Zn), 177 (×3, 95% Zn), 206 (×2, 99% Ga), 314 (×3, 100% O), 317 (×3, 69% Ga), 348 (×2, 100% O), 374 (×3, 66% O), 389 (99% Ga), 400 (×3, 94% O), 439 (×3, 95% O), 523 (×2, 99% O), 530 (×3, 91% O), 572 (×3, 99% O), 660 (99% O), 671 (100% O). In a polar crystal these are the transverse frequencies.", "Each element's frequency in cm⁻¹, if one of its atoms moved in every primitive cell, all in step, with the other atoms held, as a root mean square over sites and directions: Zn 200, Ga 252 and O 458. The root mean square of all the frequencies at Γ, with the three acoustic ones as zero, is 379 cm⁻¹."]}, "run_times": {"this_calculation": ["VASP, optB88-vdW forces in one displaced cell for Γ phonons, 4 runs (14 atoms, 5×5×5 k-mesh): 1.7 to 2.2 min each on 16 vCPUs, summing to 8.0 min."]}}